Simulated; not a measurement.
{"formula": "Tl3BrCl2", "space_group": "Immm", "property": "spin–orbit splittings at the band edges", "method": {"name": "r²SCAN with spin–orbit coupling", "program": "dft", "known_error": "In our tests on 11 semiconductors with no atom heavier than tellurium, r²SCAN's split-off energies were typically 5% under the measured ones (in Carrier and Wei, arXiv:cond-mat/0403409), while its gaps are usually too narrow, and its spin splittings have had only one test against measurement (Sakano et al., arXiv:1205.3005)."}, "notes": ["The bands, and so the gap, were made self-consistent with spin–orbit coupling, with no atom moved.", "The crystal has an inversion, which with time reversal keeps every level twofold, so no band's spins are split.", "The ground state's gap with the coupling is from another run, whose band edges were sought in another way.", "Coordinates of k are in the reciprocal axes of the conventional cell.", "The remaining notes are on the crystal's structure and ground state.", "Without spin–orbit coupling, the gap in r²SCAN+rVV10 of a halide of Tl or Pb is typically about 10% too narrow.", "With spin–orbit coupling a gap in r²SCAN+rVV10 is usually too narrow, so it needn't be nearer the real one than the gap without."], "structure": {"cell": {"a": 4.561, "b": 6.453, "c": 13.636}, "sites": [["Tl", "2a", 0, 0, 0], ["Tl", "4i", 0, 0, 0.3252], ["Br", "2d", 0.5, 0, 0.5], ["Cl", "4j", 0.5, 0, 0.164]], "relaxed_in": "r²SCAN+rVV10", "starting_structure": "a calculated one from the Alexandria database"}, "values": {"r²SCAN_gap_without_the_coupling_eV": 2.48, "r²SCAN_gap_with_the_coupling_eV": 2.24, "valence_top_at": "zone-boundary point k = (0.5, 0.5, 0)", "conduction_bottom_at": "zone-boundary point k = (0, 0.5, 0.5)", "valence_spin_splitting_meV": 0, "valence_spin_splitting_coefficient_α_eV_Å": 0, "conduction_spin_splitting_meV": 0, "conduction_spin_splitting_coefficient_α_eV_Å": 0}, "ground_state": {"method": "r²SCAN+rVV10", "program": "dft", "energy_above_hull_meV_per_atom": 40, "magnetic_order": "none"}, "notes_on_the_results": {"notes": ["Without the coupling, neither edge is a threefold level that lies clear of the other bands, so no split-off energy is given."]}, "run_times": {"this_property": ["r²SCAN single point, 2 runs (6 atoms): 4 s (48 k-points) and 5 s (192 k-points) on 4 vCPUs (AMD EPYC).", "r²SCAN single point with band energies, 2 runs (6 atoms, 48 k-points): 6 s (bands at 78 k-points) and 6 s (bands at 36 k-points) on 4 vCPUs (AMD EPYC).", "r²SCAN+SOC single point with band energies (6 atoms, 48 k-points, with a search for the band edges over many further k-points): 6 s on 16 vCPUs (AMD EPYC).", "Together these used 3.0 vCPU-minutes."]}}